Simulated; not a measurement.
{"material": "amorphous SiO₂/largely crystalline HfO₂ with an oxide layer of 50% Dy and 50% P", "family": "dipole layers between amorphous silica and largely crystalline hafnia", "design": {"dopant": "Dy", "codopant": "P", "share": 50}, "added_cations_1e14_per_cm2": {"Dy": 3.63, "P": 3.63}, "method": "Learned potentials made this structure. NEP89 quenched the two films, and PET-MAD relaxed them, and then, with every mass set to 25 u, melted the middle of the stack at 5000 K, held it at 3200 K for 4.5 ps, cooled it to 1400 K in 9 ps and then to 100 K, and relaxed it. r²SCAN in our DFT code at 500 eV (PAW, Γ point, dipole correction) then relaxed it for up to 12 steps, towards 0.12 eV/Å. Atoms tagged 0 stayed where the potentials put them, and those tagged 2 moved as one body. The undoped stacks' and crystalline oxides' values were calculated beforehand in our DFT code, with the same PAW files. A threshold shift is the vacuum step of a blank, which is the same stack with a layer of HfO₂, less this stack's. The learned potential is poor for open 4f shells, so it melted Y in place of Dy, and only the DFT relaxation tells the two apart. There Dy is trivalent, with its 4f electrons held in the core, so their levels are left out of the gap. In trials with P alone, no chain of bonds joined the silica to the hafnia in 3 of 16 cells. The shift of such a cell is that of two separate faces with the oxide between them, and not of a bonded gate stack.", "check_against_measurements": "This method missed its check: for six elements, differences between mean shifts were 0.32 V off, where 0.25 was allowed and predicting no change gives 0.44. That supports a large change's direction, and not its size. The other quantities are unchecked. Measured with Dy alone, in other stacks: about −0.25 V from a 1 nm cap, of which an unknown share reached the interface (Van Elshocht et al., Journal of Vacuum Science and Technology B 27, 209, 2009). No measured shift was compared for P.", "limits": "There is no silicon channel, gate metal or fixed charge, and the layer was put at the interface by hand. The potentials have no explicit long-range electrostatics. PET-MAD's energies favour large dipoles more than r²SCAN's do, so it probably exaggerates differences between layers. The slab's free faces can set its gap. The melt's height is fixed by an assumed volume for each oxide, which the added thickness mostly repeats.", "note": "This is one small glass. Its step scatters from glass to glass by 0.6 to 1.2 V, depending on the layer, so only the mean of many is a prediction. A state's shares are as our DFT code divides it among the atoms, and another division would give other shares.", "caution": "Some of these results are doubtful; see the notes after them.", "zero_of_the_shifts": "The blank only adds HfO₂ to HfO₂, which should shift nothing, yet its vacuum step lies 0.26 ± 0.05 V from that of the stack with no layer, for an unknown cause. So the zero of these shifts is unsure by about that much, and those from the blank were mostly more negative than the measured ones. This layer's mean shift is negative from the blank and positive from the stack with no layer, so the calculation doesn't show which way it moves a threshold.", "threshold_shift_of_all_cells_V": {"mean": -0.204, "standard_error": 0.08, "cells": 128, "mean_from_the_stack_with_no_layer": 0.061}, "r2SCAN": {"vacuum_step_hafnia_less_silica_eV": -1.0, "slab_gap_eV": 4.058, "highest_filled_state_shares": {"O": 0.96, "Si": 0.0, "Hf": 0.02, "P": 0.0, "Dy": 0.02}, "lowest_empty_state_shares": {"O": 0.38, "Si": 0.0, "Hf": 0.62, "P": 0.0, "Dy": 0.0}, "threshold_shift_V": 0.116, "largest_force_left_eV_per_angstrom": 0.053, "dopants": {"Dy": {"effective_coordination_number": 5.09, "oxygen_bond_angstrom": 2.252, "share_of_its_oxygens_on_Si": 0.11, "share_of_its_oxygens_on_Hf": 0.78}, "P": {"effective_coordination_number": 3.91, "oxygen_bond_angstrom": 1.539, "share_of_its_oxygens_on_Si": 0.0, "share_of_its_oxygens_on_Hf": 0.71}}, "Si_O_Si_bridges": 47, "oxygens_on_one_Si": 2, "O_O_bonds": 0}, "structure_from_the_learned_potentials": {"cell_angstrom": [10.5, 10.5, 30.0], "elements": "O Si O O O O Si O O O Si O O Si O O Si Si Si O O Si O O O Si Si O Si O O O Si O O Si Si O O Si O Si O Si O O O O Si Si O O Si O O Si O O Si O O O O O O O Si O O O Si O O O Hf O O O O O Hf O O Hf O O Hf O O O Hf O O O Hf O O O Hf O Hf O O O O O O O O O O O Hf O O Hf Hf Hf O O Hf O O Hf Hf Hf Hf Hf Hf Hf O O O Hf Hf Hf O O O O O O Hf O O P O O O O O Dy P O Dy Dy P O O O O Dy O O P O O O", "tags": "010010001011001101110100101100110100100110001000000100100001011101101111112212221112112212212112212111222112122222112122222121222111111121111212111111111111111111111111", "positions_angstrom": [[7.891, 5.193, 6.483], [9.348, 1.747, 10.548], [6.822, 0.282, 8.212], [1.609, 0.13, 8.163], [1.836, 1.478, 10.451], [0.536, 1.276, 6.042], [8.693, 3.921, 7.147], [8.406, 7.182, 8.184], [2.971, 8.172, 13.258], [0.491, 7.145, 8.076], [8.808, 4.638, 10.271], [7.846, 1.707, 9.994], [2.058, 3.404, 5.533], [9.74, 7.282, 9.123], [9.623, 6.084, 10.274], [6.999, 8.765, 10.05], [4.563, 2.6, 8.421], [2.225, 7.665, 11.918], [3.136, 4.911, 11.58], [7.269, 4.836, 10.8], [5.439, 8.671, 7.916], [9.935, 9.274, 11.359], [3.94, 5.146, 5.394], [1.858, 6.798, 5.803], [3.002, 5.125, 9.966], [4.308, 0.776, 6.093], [5.982, 5.801, 11.092], [0.825, 8.563, 11.859], [6.03, 9.64, 9.066], [7.02, 7.79, 6.01], [6.424, 1.497, 12.21], [3.872, 0.947, 12.094], [7.302, 1.797, 8.479], [9.822, 8.739, 9.823], [4.41, 7.724, 5.648], [0.564, 7.515, 6.48], [7.064, 8.508, 11.647], [9.622, 7.086, 5.852], [4.414, 2.258, 5.344], [3.156, 2.068, 11.175], [9.784, 0.438, 11.465], [1.221, 1.483, 8.965], [6.127, 2.892, 8.519], [3.434, 6.524, 6.13], [4.748, 5.146, 11.978], [3.928, 3.719, 7.467], [5.436, 10.142, 5.735], [4.317, 1.161, 7.684], [8.194, 6.815, 6.604], [3.628, 3.622, 5.878], [8.135, 2.38, 7.195], [2.134, 6.021, 12.229], [0.884, 2.815, 6.462], [3.536, 6.479, 7.74], [10.14, 1.53, 9.167], [1.424, 10.497, 6.541], [8.848, 4.271, 8.708], [2.868, 0.084, 5.805], [5.616, 8.594, 6.299], [9.484, 3.331, 11.075], [0.703, 9.109, 6.222], [6.612, 6.997, 11.995], [2.764, 3.402, 12.025], [5.146, 10.446, 10.168], [10.112, 3.799, 6.374], [4.063, 2.581, 9.941], [3.662, 6.496, 9.374], [1.507, 2.741, 7.978], [5.267, 6.38, 9.745], [8.599, 8.741, 12.157], [5.387, 0.385, 11.753], [2.995, 7.664, 10.4], [6.424, 0.938, 20.936], [1.275, 9.065, 18.814], [10.071, 0.73, 23.126], [8.323, 10.114, 22.84], [5.162, 7.42, 15.049], [6.571, 9.792, 24.651], [8.322, 7.39, 22.648], [8.318, 2.14, 22.64], [6.444, 4.973, 18.771], [10.152, 1.041, 20.961], [9.051, 3.406, 17.302], [4.82, 8.644, 24.229], [8.312, 3.85, 14.891], [6.953, 2.028, 16.698], [1.32, 8.646, 24.232], [1.319, 4.867, 22.842], [10.21, 7.504, 17.557], [4.82, 10.115, 22.837], [8.32, 3.391, 24.226], [6.392, 3.387, 19.934], [8.321, 4.865, 22.84], [4.799, 6.132, 18.834], [8.278, 7.199, 20.476], [3.071, 2.099, 24.596], [3.075, 7.35, 24.604], [9.868, 9.962, 17.444], [6.57, 5.979, 23.131], [4.255, 9.01, 19.478], [1.278, 5.467, 20.464], [3.358, 5.776, 16.107], [4.818, 4.866, 22.841], [6.567, 7.351, 24.599], [6.569, 2.099, 24.594], [1.722, 5.917, 18.671], [5.236, 3.149, 14.832], [4.816, 7.391, 22.644], [3.124, 6.22, 21.048], [4.818, 2.14, 22.64], [10.067, 2.098, 24.599], [1.32, 10.116, 22.839], [3.07, 0.73, 23.125], [1.317, 7.393, 22.65], [0.388, 1.665, 16.378], [6.375, 10.127, 19.125], [8.322, 8.643, 24.23], [3.214, 4.859, 17.953], [3.069, 9.792, 24.652], [1.317, 2.143, 22.642], [4.819, 3.391, 24.226], [10.072, 9.79, 24.655], [10.068, 7.348, 24.608], [1.316, 1.985, 20.521], [10.07, 5.981, 23.134], [8.822, 1.206, 16.895], [1.318, 3.393, 24.228], [6.572, 0.728, 23.124], [3.069, 5.981, 23.133], [3.151, 7.624, 15.203], [10.052, 6.242, 21.037], [5.52, 0.469, 15.107], [3.093, 1.011, 20.974], [3.028, 9.987, 18.253], [4.819, 7.332, 20.503], [4.7, 2.203, 20.41], [6.569, 4.539, 24.654], [6.456, 6.083, 20.966], [8.303, 0.406, 15.174], [8.026, 0.824, 18.789], [6.667, 8.512, 20.3], [10.069, 4.538, 24.656], [5.046, 1.888, 16.398], [3.068, 4.539, 24.656], [6.003, 9.48, 12.442], [10.023, 7.108, 16.011], [0.4, 3.679, 20.257], [7.281, 5.156, 16.73], [3.184, 8.939, 16.656], [8.792, 7.752, 15.454], [0.871, 7.292, 15.362], [6.753, 9.136, 15.319], [10.316, 8.868, 18.365], [9.419, 8.657, 19.577], [5.396, 5.193, 15.437], [7.063, 1.98, 14.177], [1.674, 1.926, 17.105], [2.021, 3.4, 17.168], [2.923, 1.145, 16.595], [4.75, 0.998, 18.632], [8.14, 5.92, 19.029], [8.29, 2.198, 20.413], [9.759, 5.521, 16.169], [6.559, 9.358, 17.386], [8.594, 4.43, 16.268], [5.024, 3.965, 17.411], [3.268, 3.525, 19.794], [1.602, 1.279, 18.559]]}, "structure_after_r2SCAN": {"cell_angstrom": [10.5, 10.5, 30.0], "elements": "O Si O O O O Si O O O Si O O Si O O Si Si Si O O Si O O O Si Si O Si O O O Si O O Si Si O O Si O Si O Si O O O O Si Si O O Si O O Si O O Si O O O O O O O Si O O O Si O O O Hf O O O O O Hf O O Hf O O Hf O O O Hf O O O Hf O O O Hf O Hf O O O O O O O O O O O Hf O O Hf Hf Hf O O Hf O O Hf Hf Hf Hf Hf Hf Hf O O O Hf Hf Hf O O O O O O Hf O O P O O O O O Dy P O Dy Dy P O O O O Dy O O P O O O", "tags": "010010001011001101110100101100110100100110001000000100100001011101101111112212221112112212212112212111222112122222112122222121222111111121111212111111111111111111111111", "positions_angstrom": [[7.891, 5.193, 6.483], [9.364, 1.763, 10.526], [6.822, 0.282, 8.212], [1.609, 0.13, 8.163], [1.802, 1.548, 10.462], [0.536, 1.276, 6.042], [8.693, 3.921, 7.147], [8.406, 7.182, 8.184], [3.15, 8.499, 12.878], [0.491, 7.145, 8.076], [8.812, 4.659, 10.264], [7.871, 1.709, 9.97], [2.058, 3.404, 5.533], [9.74, 7.282, 9.123], [9.642, 6.09, 10.272], [7.007, 8.777, 10.038], [4.563, 2.6, 8.421], [2.267, 7.794, 11.751], [3.161, 5.0, 11.592], [7.277, 4.901, 10.809], [5.439, 8.671, 7.916], [9.936, 9.306, 11.312], [3.94, 5.146, 5.394], [1.858, 6.798, 5.803], [3.044, 5.16, 9.976], [4.308, 0.776, 6.093], [5.996, 5.884, 11.07], [0.826, 8.597, 11.77], [6.03, 9.64, 9.066], [7.02, 7.79, 6.01], [6.329, 1.684, 11.946], [3.831, 0.982, 12.061], [7.302, 1.797, 8.479], [9.79, 8.756, 9.784], [4.41, 7.724, 5.648], [0.564, 7.515, 6.48], [7.078, 8.582, 11.634], [9.622, 7.086, 5.852], [4.414, 2.258, 5.344], [3.131, 2.136, 11.176], [9.795, 0.458, 11.43], [1.221, 1.483, 8.965], [6.127, 2.892, 8.519], [3.434, 6.524, 6.13], [4.772, 5.263, 11.988], [3.928, 3.719, 7.467], [5.436, 10.142, 5.735], [4.317, 1.161, 7.684], [8.194, 6.815, 6.604], [3.628, 3.622, 5.878], [8.135, 2.38, 7.195], [2.217, 6.181, 12.201], [0.884, 2.815, 6.462], [3.536, 6.479, 7.74], [10.14, 1.548, 9.14], [1.424, 10.497, 6.541], [8.848, 4.271, 8.708], [2.868, 0.084, 5.805], [5.616, 8.594, 6.299], [9.456, 3.344, 11.08], [0.703, 9.109, 6.222], [6.586, 7.081, 12.007], [2.77, 3.491, 12.016], [5.089, 10.409, 10.14], [10.112, 3.799, 6.374], [4.043, 2.602, 9.93], [3.675, 6.519, 9.341], [1.507, 2.741, 7.978], [5.283, 6.433, 9.722], [8.613, 8.772, 12.122], [5.351, 0.478, 11.678], [2.958, 7.728, 10.224], [6.485, 1.728, 20.386], [1.307, 9.766, 18.339], [10.106, 1.54, 22.558], [8.358, 10.924, 22.271], [5.293, 8.05, 14.735], [6.606, 10.602, 24.082], [8.357, 8.2, 22.079], [8.353, 2.951, 22.071], [6.488, 5.731, 18.228], [10.194, 1.826, 20.401], [9.099, 4.088, 16.796], [4.855, 9.454, 23.66], [8.357, 4.513, 14.38], [7.023, 2.677, 16.158], [1.354, 9.456, 23.663], [1.354, 5.678, 22.273], [10.292, 8.174, 17.082], [4.855, 10.925, 22.268], [8.354, 4.202, 23.657], [6.431, 4.148, 19.387], [8.356, 5.675, 22.271], [4.826, 6.859, 18.28], [8.314, 7.946, 19.917], [3.106, 2.909, 24.027], [3.11, 8.16, 24.036], [9.961, 10.638, 16.875], [6.605, 6.789, 22.562], [4.312, 9.777, 19.002], [1.311, 6.243, 19.888], [3.462, 6.348, 15.561], [4.853, 5.677, 22.272], [6.602, 8.161, 24.03], [6.604, 2.91, 24.025], [1.795, 6.6, 18.086], [5.274, 3.714, 14.34], [4.851, 8.202, 22.076], [3.153, 6.988, 20.48], [4.853, 2.951, 22.071], [10.101, 2.908, 24.03], [1.354, 10.926, 22.27], [3.104, 1.54, 22.556], [1.352, 8.204, 22.081], [0.442, 2.378, 15.808], [6.46, 10.86, 18.63], [8.356, 9.454, 23.662], [3.293, 5.511, 17.436], [3.104, 10.602, 24.083], [1.351, 2.953, 22.073], [4.854, 4.202, 23.657], [10.107, 10.6, 24.086], [10.102, 8.158, 24.039], [1.356, 2.756, 19.963], [10.104, 6.792, 22.565], [8.896, 1.879, 16.378], [1.353, 4.204, 23.659], [6.607, 1.538, 22.555], [3.104, 6.792, 22.564], [3.306, 8.216, 14.862], [10.094, 7.026, 20.463], [5.592, 1.042, 14.71], [3.135, 1.778, 20.409], [3.053, 10.703, 17.79], [4.857, 8.077, 19.946], [4.765, 2.944, 19.862], [6.604, 5.35, 24.085], [6.494, 6.834, 20.399], [8.383, 1.047, 14.675], [8.121, 1.553, 18.28], [6.707, 9.262, 19.807], [10.104, 5.349, 24.087], [5.099, 2.507, 15.922], [3.103, 5.35, 24.087], [6.1, 9.65, 12.408], [10.128, 7.761, 15.538], [0.442, 4.449, 19.702], [7.357, 5.857, 16.192], [3.27, 9.575, 16.279], [8.913, 8.429, 14.984], [0.983, 7.928, 14.909], [6.886, 9.735, 14.899], [10.369, 9.567, 17.84], [9.42, 9.414, 19.018], [5.504, 5.786, 14.881], [7.094, 2.568, 13.72], [1.731, 2.59, 16.541], [2.154, 4.044, 16.581], [2.953, 1.749, 16.07], [4.826, 1.725, 18.095], [8.196, 6.656, 18.478], [8.351, 2.997, 19.844], [9.838, 6.179, 15.652], [6.719, 9.994, 16.961], [8.657, 5.105, 15.749], [5.126, 4.651, 16.884], [3.311, 4.249, 19.23], [1.61, 1.998, 18.012]]}, "notes_on_the_results": {"known_limit": "Where our DFT code holds a lanthanide's 4f shell in the core, it uses pslibrary's PAW files with an added f projector. That projector was set by agreement with VASP, so a repeat in VASP isn't wholly independent. "}, "run_times": ["melt and quench of 2 cells with the learned potential PET-MAD, 64 runs (168 atoms): 2,572 to 6,268 s each on 4 vCPUs (AMD EPYC, Intel Xeon).", "r²SCAN relaxation in our DFT code, 128 runs (168 atoms): 143 to 1,090 s each on 16 vCPUs (AMD EPYC, Intel Xeon).", "HSE06 single point in our DFT code, 4 runs (168 atoms): 658 to 1,428 s each on 16 vCPUs (AMD EPYC, Intel Xeon)."]}